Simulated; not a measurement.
{"formula": "Ti3VPt12", "space_group": "P4/mmm", "property": "magnetic moments under pressure", "method": {"name": "r²SCAN, from cells of slightly less and more volume with the shape and atoms relaxed, at 0 K", "program": "dft", "known_error": "In our tests of r²SCAN on three strongly magnetic metals, the net moment's fall with pressure was within 12% of the measured one in two of them, but three times too small in YFe₂, and in 29 crystals whose d ln m/d ln V was 1 or more, another meta-GGA found no magnetic order in half, and typically differed by a factor of two in the rest."}, "notes": ["The values leave out spin–orbit coupling.", "The remaining notes are on the crystal's structure and ground state.", "r²SCAN can give a metal moments that are too large, or that the real one lacks, and can choose the wrong order."], "caution": "The crystal's structure or ground state is in some doubt; see the notes after the results.", "values": {"log_moment_slope_with_log_volume": 0.49, "hydrostatic_bulk_modulus_GPa": 254}, "structure": {"cell": {"a": 3.917, "c": 15.672}, "sites": [["Ti", "1a", 0, 0, 0], ["Ti", "2g", 0, 0, 0.2523], ["V", "1b", 0, 0, 0.5], ["Pt", "1c", 0.5, 0.5, 0], ["Pt", "1d", 0.5, 0.5, 0.5], ["Pt", "2h", 0.5, 0.5, 0.2494], ["Pt", "4i", 0, 0.5, 0.1246], ["Pt", "4i", 0, 0.5, 0.3739]], "relaxed_in": "r²SCAN", "starting_structure": "a calculated one from the Alexandria database"}, "ground_state": {"method": "r²SCAN", "program": "dft", "energy_above_hull_meV_per_atom": 0, "magnetic_order": "ferromagnetic", "kind_of_order_is_decided_in_this_method": false}, "notes_on_the_results": {"notes": ["With 2% less and more volume (steps of 0.02 in ln V), and the shape and atoms relaxed, in the same magnetic order, the pressure changes by +5.34 and −4.82 GPa, which is a bulk modulus of 254 GPa. Each 1% of volume changes a by 0.33% and c by 0.33%.", "The integral of the spin density's size, which is 0.16 μB per atom, changes by −0.95% when squeezed and by +1.03% when stretched, so d ln m/d ln V is 0.49. The net moment changes by −0.006 and +0.008 μB per formula unit.", "The remaining notes are on the crystal's structure and ground state.", "The magnetic order is undecided, since the lowest states are too close to rank with confidence."]}, "run_times": {"this_property": ["r²SCAN relaxation in a fixed cell, 7 runs (16 atoms, 392 k-points, spin-polarised): from 40 s (1 step) to 70 s (3 steps) on 16 vCPUs (Intel Xeon), summing to 6.6 min."]}}